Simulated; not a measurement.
{"formula": "Sr2CoGa3", "space_group": "P6_3/mmc", "property": "Bader charges", "method": {"name": "r²SCAN, with Bader's analysis of the density", "program": "our DFT code", "known_error": "In our tests on over 100 crystals, our DFT code's and VASP's mean charges of an element differed by 0.01 e in the median, and by about 0.3 e at most, in perchlorates, where our DFT code's match a calculation with all the electrons."}, "notes": ["A Bader charge is not an oxidation state: in a salt it's usually smaller, and in an alloy it also counts how the atoms share the space.", "Our own script averages the atoms' charges, and gives any maximum of the density on a bond between two like atoms of a non-metal or metalloid to those atoms.", "Electrons between the atoms, as in an electride, count as an atom's unless the density has a maximum there.", "The remaining notes are on the crystal's structure and ground state.", "r²SCAN puts the magnetic metals Cr, Fe and Co too low in energy beside many of their compounds, so one that has been made can seem unstable, most of all where that element is among its competing phases.", "r²SCAN can give a metal moments that are too large, or that the real one lacks, and can choose the wrong order."], "structure": {"cell": {"a": 5.957, "c": 8.499}, "sites": [["Sr", "4f", "1/3", "2/3", 0.05], ["Co", "2a", 0, 0, 0], ["Ga", "6h", 0.8521, 0.7042, 0.25]], "relaxed_in": "r²SCAN", "starting_structure": "a calculated one from the Alexandria database"}, "values": {"mean_charges_e": {"Sr": 1.26, "Co": -0.46, "Ga": -0.68}, "mean_basin_volumes_Å3": {"Sr": 19.4, "Co": 18.9, "Ga": 24.3}}, "ground_state": {"method": "r²SCAN", "program": "our DFT code", "energy_above_hull_meV_per_atom": 176, "magnetic_order": "antiferromagnetic"}, "run_times": {"this_property": ["Our DFT code, r²SCAN single point with Bader charges (24 atoms, 300 k-points, spin-polarised): 2.9 min on 16 vCPUs (AMD EPYC)."]}}